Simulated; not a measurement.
{"material": "amorphous Sc₂O₃", "defect": "Hf in place of Sc", "method": "These results are calculated by density functional theory, in the hybrid HSE06 unless a key names another functional. The film is modelled by 6 periodic cells, with no surface, which were chosen from 11 for a low energy and a wide gap. First the learned potential PET-MAD-S 1.6 quenched them from the melt at about 300 K/ps, with springs to keep hot anions from pairing. r²SCAN then aged each by keeping whichever of over 100 local disturbances lowered it, and r²SCAN+rVV10 relaxed it to zero stress. Plain r²SCAN then relaxed its atoms once more. Each site is a random Sc atom of a cell. The film only relaxes about the defect, and isn't melted or annealed with it, so an impurity that was there during growth may be bonded otherwise. Our plane-wave PAW DFT code relaxed each charge at fixed volume and spin, first in r²SCAN (500 eV) from distorted starts and from the neighbouring charges' structures, and then in HSE06 (450 eV) from the best of those, at Γ. Spin–orbit coupling and zero-point motion are left out. Charged cells have Kumagai and Oba's correction, and vertical levels that of Gake et al., both in our own code, with the film's dielectric constants from perturbation theory in r²SCAN, at Γ in one to three of its cells.", "known_error": "In our tests, mostly on vacancies, H and main-group guests in oxides and nitrides, a site's thermodynamic level in HSE06 moved by 0.05 eV in VASP at the same structures (root mean square), by 0.2 in a cell four times as large, and by 0.2 with 60% more starts, which moved a mean of six sites by 0.1. Most hardly moved, and a few by 1 eV or more. Those starts moved HSE06's vertical levels by 0.4 eV, and formation energies in both HSE06 and r²SCAN by 0.2, apart from two sites in Si₃N₄. Where we compared them, HSE06's gaps of such cells lay from about 1.5 eV under measured ones (SiO₂ and AlN) to about 1 over (Nb₂O₅), so whether a level near an edge is in a real film's gap isn't settled.", "check_against_measurements": "In HSE06, eleven vertical levels in amorphous oxides were 0.9 eV from measured absorption, photoemission and detrapping energies (root mean square), which misses our bar of 0.6, though an absorption also has the attraction that these leave out. The error in a change was 1.2 eV, against 2.1 for predicting none. HSE06's thermodynamic levels in two silicate glasses failed against redox potentials in melts: under 80% of pairs were in order, and changes were worse than predicting none. A melt compensates each charge and these cells don't, and the errors follow the defect's charge, by about 1 eV for each unit.", "definitions": "A level is the Fermi level at which two relaxed charges are equal in energy, whatever barrier lies between them. A vertical level keeps the atoms of its first charge, and has no attraction between electron and hole. Each method's edges are its own highest filled and lowest empty levels of the same cell with nothing added. They can be tail states, and they and the film's own traps can lie on the miscoordinated atoms that a fast quench leaves. U is the level at which a charge gains an electron less that at which it loses one. It is given only at sites where every carrier is on or beside the defect, and the spin on the Hf changes in both steps with no bond between anions made or broken, so its mean needn't be the difference of the mean levels. A carrier counts as spread if under about half of it lies in a sphere of 15 atoms' volume. So small a cell can't hold a shallow, hydrogen-like state. A state with no unpaired electron is spin-restricted. Each method has its own state of each charge, which is the lowest that it found, except that one with a spread carrier has to be 0.7 eV lower to count, and one with a carrier trapped elsewhere 0.5 eV. Charges that weren't tried can be lower, as the film itself can trap further carriers. A bond is any contact within 0.45 Å of the covalent radii's sum that no third atom bridges at over 80°. Formation energies have the Fermi level at the method's own valence edge, and exchange atoms with hcp Hf and hcp Sc. They leave out what the glass itself gained, where undoing the defect shows a gain. If the Hf held all the change, its formal valence would be the charge plus 3. An atom's spin or share is that in its Voronoi cell.", "charges_tried": ["+1", "0", "−1"], "site": "6 of 6", "place_angstrom": [0.73, 1.2, 3.98], "bonds_of_the_Sc_that_was_there_in_r2scan": "O at 2.03, O at 2.09, O at 2.12, O at 2.15, O at 2.24, O at 2.39, O at 2.42 Å", "the_host_cells_atoms_by_number_of_bonds_in_r2scan": {"O": {"3": 11, "4": 47, "5": 5}, "Sc": {"5": 11, "6": 26, "7": 5}}, "structure_before_relaxing_made_from_the_r2scan_host": {"lattice_angstrom": [[10.749, 0.004, 0.119], [0.006, 10.828, -0.389], [0.119, -0.389, 11.073]], "positions_angstrom": {"O1": [7.87, 3.09, 1.65], "O2": [8.05, 6.37, 4.39], "O3": [10.41, 5.9, 5.78], "O4": [9.61, 8.1, 2.52], "O5": [0.47, 0.42, 10.65], "O6": [5.82, 0.09, 9.94], "O7": [10.68, 8.54, 6.09], "O8": [8.49, 8.98, 4.66], "O9": [9.65, 0.44, 4.93], "O10": [7.33, 9.63, 2.13], "O11": [8.49, 6.71, 7.61], "O12": [3.04, 10.02, 10.82], "O13": [5.06, 10.69, 5.31], "O14": [1.41, 7.15, 3.74], "O15": [2.46, 1.36, 5.03], "O16": [10.0, 0.78, 2.23], "O17": [8.26, 1.19, 7.16], "O18": [8.86, 2.32, 9.85], "O19": [8.72, 3.81, 4.57], "O20": [0.76, 10.02, 3.03], "O21": [8.19, 4.95, 10.36], "O22": [0.47, 8.38, 8.57], "O23": [3.87, 9.91, 2.3], "O24": [2.87, 8.77, 5.28], "O25": [8.31, 9.67, 8.05], "O26": [4.74, 6.94, 1.35], "O27": [3.66, 5.22, 3.93], "O28": [5.63, 8.47, 4.0], "O29": [10.45, 9.1, -0.01], "O30": [10.24, 5.45, 3.1], "O31": [7.9, 7.93, 10.43], "O32": [3.59, 4.81, 8.78], "O33": [10.65, 6.36, 0.24], "O34": [5.71, 0.81, 1.76], "O35": [0.77, 2.86, 8.81], "O36": [5.37, 4.53, 0.22], "O37": [4.52, 6.53, 6.08], "O38": [5.31, 8.5, 7.76], "O39": [2.96, -0.4, 8.24], "O40": [6.33, 2.83, 9.13], "O41": [6.06, 6.21, 9.04], "O42": [3.1, 2.01, 10.81], "O43": [4.62, 3.0, 5.43], "O44": [2.4, 5.02, 1.35], "O45": [8.42, 0.02, 10.83], "O46": [0.68, 5.55, 8.78], "O47": [0.11, 0.12, 7.93], "O48": [1.96, 4.44, 5.77], "O49": [3.23, 2.32, 8.07], "O50": [1.15, 3.18, 3.33], "O51": [1.83, 8.14, 1.21], "O52": [6.68, 4.62, 6.57], "O53": [9.13, 4.09, 7.77], "O54": [2.13, 7.05, 7.15], "O55": [10.56, 2.51, 5.88], "O56": [5.52, 8.52, 10.67], "O57": [10.68, 3.56, 0.59], "O58": [6.91, 1.3, 4.12], "O59": [7.58, 6.55, 1.63], "O60": [3.23, 7.63, 9.7], "O61": [6.18, 4.54, 3.26], "O62": [4.07, 2.88, 2.43], "O63": [1.91, 1.2, 2.07], "Sc64": [10.06, 7.41, 4.41], "Sc65": [0.09, 4.18, 4.66], "Sc66": [9.51, 1.89, 0.65], "Sc67": [7.46, 0.83, 9.07], "Sc68": [2.32, 8.95, 3.33], "Sc69": [8.28, 4.92, 2.87], "Sc70": [6.18, 2.53, 2.78], "Sc71": [9.14, 7.6, 0.65], "Sc72": [4.33, 9.62, 9.21], "Sc73": [4.37, 3.19, 9.66], "Sc74": [5.67, 10.42, 3.31], "Sc75": [9.24, 10.09, 2.96], "Sc76": [8.39, 1.95, 5.29], "Sc77": [3.9, 1.34, 6.37], "Sc78": [4.17, 6.64, 8.16], "Sc79": [3.02, 3.25, 4.24], "Sc80": [0.97, 10.42, 0.84], "Sc81": [5.35, 4.88, 5.12], "Sc82": [6.25, 6.8, 0.02], "Sc83": [10.0, 2.2, 7.77], "Sc84": [7.33, 7.86, 3.26], "Sc85": [7.17, 3.7, -0.13], "Sc86": [10.22, 4.27, 10.02], "Sc87": [0.98, 6.3, 1.9], "Sc88": [4.82, 8.74, 5.77], "Sc89": [7.22, 7.95, 8.52], "Sc90": [1.62, 9.13, 6.96], "Sc91": [6.76, 10.26, 0.19], "Sc92": [7.28, 4.61, 8.44], "Sc93": [1.68, 3.15, 1.28], "Sc94": [10.01, 9.87, 9.41], "Sc95": [1.87, 1.11, 9.23], "Sc96": [1.27, 7.26, 10.09], "Sc97": [8.44, 5.31, 6.04], "Sc98": [4.36, 5.07, 1.99], "Sc99": [3.74, 8.54, 0.66], "Sc100": [2.01, 4.13, 7.79], "Sc101": [3.73, 1.02, 1.32], "Sc102": [9.27, 10.05, 6.22], "Sc103": [10.61, 6.81, 7.54], "Sc104": [2.6, 6.42, 5.29], "Hf105": [0.73, 1.2, 3.98]}}, "gap_in_hse06_ev": 5.51, "gap_in_r2scan_ev": 4.24, "levels": [{"charges": "+1/0", "above_valence_edge_in_hse06_ev": 4.96, "below_conduction_edge_in_hse06_ev": 0.55, "above_valence_edge_in_r2scan_ev": 4.09}, {"charges": "0/−1", "above_valence_edge_in_hse06_ev": 4.74, "below_conduction_edge_in_hse06_ev": 0.77, "above_valence_edge_in_r2scan_ev": 3.96}, {"charges": "+1/−1", "above_valence_edge_in_hse06_ev": 4.85, "below_conduction_edge_in_hse06_ev": 0.66, "above_valence_edge_in_r2scan_ev": 4.02}], "vertical_levels": [{"from_charge": "0", "to_charge": "+1", "above_valence_edge_in_hse06_ev": 3.86, "below_conduction_edge_in_hse06_ev": 1.65}], "u_by_charge_in_hse06_ev": {"0": -0.22}, "states_in_hse06": [{"charge": "+1", "unpaired_electrons": 0, "lowest_of_the_charges_tried_at_fermi_levels": "below 4.85 eV", "formation_energy_in_r2scan_ev": -2.69, "correction_included_in_hse06_ev": 0.26, "bonds_of_the_added_Hf": "O at 2.02, O at 2.08, O at 2.10, O at 2.13, O at 2.23, O at 2.25, O at 2.31 Å", "unpaired_electrons_tried_in_either_method": [0], "starts": {"HSE06": 1, "r²SCAN": 8}, "largest_force_ev_per_angstrom": 0.034}, {"charge": "0", "unpaired_electrons": 1, "carriers": "on or beside the defect", "formation_energy_in_r2scan_ev": 1.4, "bonds_of_the_added_Hf": "O at 2.08, O at 2.11, O at 2.13, O at 2.14, O at 2.22, O at 2.34, O at 2.34 Å", "atoms_with_most_spin": [{"atom": "Hf105", "spin": 0.28}, {"atom": "Sc76", "spin": 0.22, "from_the_added_atom_angstrom": 3.2, "bonds": "O at 2.00, O at 2.01, O at 2.04, O at 2.10, O at 2.30 Å"}], "other_minima": [{"uncorrected_energy_over_this_in_hse06_ev": -0.11, "unpaired_electrons": 1, "carriers": "some trapped elsewhere in the film"}], "unpaired_electrons_tried_in_either_method": [1], "starts": {"HSE06": 2, "r²SCAN": 9}, "largest_force_ev_per_angstrom": 0.041, "relaxed_positions_of_atoms_that_moved_over_0.15_angstrom": {"Sc76": [8.5, 1.95, 5.18]}}, {"charge": "−1", "unpaired_electrons": 0, "carriers": "on or beside the defect", "lowest_of_the_charges_tried_at_fermi_levels": "above 4.85 eV", "formation_energy_in_r2scan_ev": 5.36, "correction_included_in_hse06_ev": -0.13, "bonds_of_the_added_Hf": "O at 2.08, O at 2.13, O at 2.14, O at 2.23, O at 2.25, O at 2.27, O at 2.61 Å", "other_minima": [{"uncorrected_energy_over_this_in_hse06_ev": 0.19, "unpaired_electrons": 2, "carriers": "some trapped elsewhere in the film"}], "unpaired_electrons_tried_in_either_method": [0, 2], "starts": {"HSE06": 2, "r²SCAN": 13}, "largest_force_ev_per_angstrom": 0.036, "relaxed_positions_of_atoms_that_moved_over_0.15_angstrom": {"O15": [2.57, 1.52, 5.04], "O20": [0.63, 9.96, 2.84], "O22": [0.6, 8.45, 8.49], "O23": [3.8, 9.93, 2.45], "O24": [2.88, 8.63, 5.53], "O46": [0.53, 5.6, 8.84], "O51": [1.77, 8.11, 1.02], "O53": [9.07, 4.01, 7.63], "O54": [2.18, 6.49, 7.23], "Sc68": [2.25, 9.18, 3.67], "Sc77": [3.98, 1.47, 6.38], "Sc90": [1.49, 9.57, 6.82], "Sc99": [3.68, 8.57, 0.8], "Sc100": [1.98, 4.42, 7.78], "Hf105": [0.75, 1.06, 4.13]}}]}